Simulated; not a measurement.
{"formula": "LiGeVTe3", "space_group": "P2_1/m", "property": "electric field gradients and quadrupole couplings", "method": {"name": "r²SCAN+rVV10", "program": "dft", "known_error": "In our tests on 74 crystals, none a known magnet or with a U, 83 quadrupole couplings lay typically 10% from the measured ones, but small ones can be far off, and in four salts with nearly degenerate d orbitals Fe's Mössbauer splittings were mostly 1.6 to 3 times too large."}, "notes": ["The gradients are for atoms at rest. Vzz is the tensor's principal value of largest size. A coupling is the size of eQVzz/h, for the isotope's tabulated quadrupole moment Q (Stone, IAEA, INDC(NDS)-0833, 2021). A site's number counts its element's sites in the structure's order.", "Spin–orbit coupling is left out, which can move the gradients at and beside Te. In our tests it moved some heavy elements' by next to nothing, and Bi's in Bi₂Se₃ by over half.", "The gradients are those of the magnetic state, whose order, uneven filling of the orbitals or slight distortion can give a site a gradient or an asymmetry that the structure's symmetry forbids. Where it makes a site's atoms differ, the largest is given. An NQR line leaves out the hyperfine field of that order, which would split it.", "The remaining notes are on the crystal's structure and ground state.", "r²SCAN+rVV10 can choose the wrong magnetic order, or give one to a crystal that really has none."], "caution": "Some of these results are doubtful; see the notes after them.", "structure": {"cell": {"a": 6.827, "b": 4.037, "c": 11.194, "beta": 100.08}, "sites": [["Li", "2e", 0.0588, 0.25, 0.1726], ["Ge", "2e", 0.3856, 0.25, 0.5514], ["V", "2e", 0.5366, 0.25, 0.1293], ["Te", "2e", 0.2317, 0.25, 0.9427], ["Te", "2e", 0.6541, 0.25, 0.7577], ["Te", "2e", 0.8183, 0.25, 0.3587]], "relaxed_in": "r²SCAN+rVV10", "starting_structure": "a calculated one from the Open Quantum Materials Database"}, "values": {"sites": {"Li": {"Vzz_1e21_V_per_m2": -0.021, "asymmetry": 0.99, "isotope": "7Li", "quadrupole_coupling_size_MHz": 0.021, "highest_NQR_line_MHz": 0.012}, "Ge": {"Vzz_1e21_V_per_m2": -6.07, "asymmetry": 0.32, "isotope": "73Ge", "quadrupole_coupling_size_MHz": 28.7, "highest_NQR_line_MHz": 4.75}, "V": {"Vzz_1e21_V_per_m2": 2.5, "asymmetry": 0.55, "Vzz_axis": "towards a neighbouring Te", "isotope": "51V", "quadrupole_coupling_size_MHz": 3.14, "highest_NQR_line_MHz": 0.651}, "Te1": {"Vzz_1e21_V_per_m2": -10.1, "asymmetry": 0.39}, "Te2": {"Vzz_1e21_V_per_m2": 20.1, "asymmetry": 0.44}, "Te3": {"Vzz_1e21_V_per_m2": -19.9, "asymmetry": 0.55}}}, "ground_state": {"method": "r²SCAN+rVV10", "program": "dft", "energy_above_hull_meV_per_atom": 62, "magnetic_order": "antiferromagnetic", "kind_of_order_is_decided_in_this_method": false}, "notes_on_the_results": {"notes": ["By Löwdin's projections, V's d orbitals hold 3.81 electrons, and dxy + dx²−y² − (dxz + dyz)/2 − dz² is +0.16, with z along the axis of Vzz. These counts move charge from anions to cations, so they compare only between sites with like neighbours, and to about 0.03 electron. A positive imbalance makes Vzz more positive, but uneven p orbitals, which aren't counted, often outweigh it.", "Where the asymmetry is near 1, Vzz's sign and axis say little.", "The remaining notes are on the crystal's structure and ground state.", "The magnetic order is undecided, since the lowest states are too close to rank with confidence.", "The gap depends on the order: in r²SCAN+rVV10 and on the same k-points, another state, with a net moment of 2.0 μB per formula unit, has a gap that is 0.12 eV narrower.", "The ground state's band edges weren't searched for again with spin–orbit coupling, so its gap with that may be too wide.", "Calculated moments can open a gap as narrow as this crystal's in one that is really a metal, as r²SCAN's do in TaSe₂, though a real gap may also be wider."]}, "run_times": {"this_property": ["r²SCAN+rVV10 single point with electric field gradients (24 atoms, 72 k-points, spin-polarised): 45 s on 16 vCPUs (Intel Xeon).", "r²SCAN+rVV10 single point (24 atoms, 72 k-points, spin-polarised): 67 s on 16 vCPUs (Intel Xeon).", "Together these used 30 vCPU-minutes."]}}